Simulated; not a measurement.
{"title": "A matched pair for the selective deposition of Mo: MoO₂Cl₂, with OctPO₃H₂ as the inhibitor, on Mo(110) and on Si₃N₄", "precursor": "MoO₂Cl₂ [dichlorodioxomolybdenum]", "inhibitor": "OctPO₃H₂ [octylphosphonic acid]", "co-reactant": "H₂ [hydrogen]", "series": ["Selective deposition: MoO₂Cl₂ [dichlorodioxomolybdenum], after each inhibitor, on two surfaces. The first is bare Mo(110), and the second is amorphous Si₃N₄ with 4.3 NH₂ and 4.3 NH per nm²"], "method": "Plane-wave PAW DFT, on periodic slabs. Learned potentials quenched any glass and proposed the poses and paths, and r²SCAN+rVV10 refined the lowest, so it gives the structures, bond lengths and charges. The other functionals' energies are single points on those structures, with hybrids only where the slab has a gap. A lower pose or path may exist, and only a few sorts of first reaction were searched. On a layer those were up to three sorts at what is left of the surface, and one attack on the inhibitor.", "known_errors": "Such calculations failed our test of whether they predict a measured selectivity. A kinetic rule, which we fixed beforehand, turned their energies into a call of growth on one surface, on the other, or with no selectivity. It was right for 22 of 50 published cases (44%), where always saying “no selectivity” is right for 25. Of the 25 selective cases it got 6 and had 3 backwards, and it called 9 of the other 25 selective. Where all the functionals agreed it was right for 19 of 38. On 24 further cases it got 11, as does that same guess. This tests the slabs, the energies and that rule together, and says nothing of any one energy's accuracy. The simpler comparisons of rates that are given here weren't tested themselves, and neither they nor the methods' agreement should be read as a forecast of whether or where a film grows. Each surface is one small, ideal patch, which is taken to stay as it is. A rate is that of the most reactive site that was found, however scarce, so a face with few such sites can seem as reactive as one with many. Steps, grain boundaries, dirt, later reactions, the precursor's decomposition in the gas and the growth of nuclei are left out, so a ratio of first steps' rates isn't a film's selectivity. This method's transition states missed our check against measurements: r²SCAN+rVV10 put 18 of 19, mostly of small molecules on silicon and metals, lower against the gas than experiments do, and was off by 0.38 eV on average (76% of their mean size, or 3.7 decades in a rate at 250 °C), and rev-vdW-DF2 by 0.30 eV (59%). A second check judged r²SCAN+rVV10's mean errors by pass marks that we fixed beforehand. Its measurements are mostly of small molecules, and its desorptions mostly of weakly bound ones, near 200 K. The 55 free-energy barriers to desorption from metals were 22% off, mostly too high, which passes, but is no better than guessing one value for all (rev-vdW-DF2 was 30% off, mostly too low, and misses). Without Au and Ag r²SCAN+rVV10's error is 32%, which would miss. The 31 on bare oxides and graphite were 18% off, which passes (rev-vdW-DF2 was 29% off, and misses). The 20 prefactors of desorption were 1.5 decades off, mostly too high, which only just passes, but is no better than guessing one value for all. The 16 free-energy barriers to a first reaction on metals were 26% off, mostly too low, which misses (rev-vdW-DF2 was 26% off, mostly too low, and misses). The 14 free-energy barriers to a layer's decomposition on metals were 51% off, mostly too high, which misses, and is no better than guessing one value for all (rev-vdW-DF2 was 50% off, and misses). The worst was four times too high, in a perfect layer that left its fragments no free site, and 3 more layers gave no value. The 10 chances that a precursor reacts at a collision were 4.2 decades off, too high in 8, which misses, and is no better than guessing one value for all (rev-vdW-DF2 was 4.0 decades off, too high in 8, and misses). About half of those references are our estimates from the dose that saturates a face, whereas the calculation is for its best site. The 12 chances that H₂ or CH₄ reacts at a collision with a metal were 1.6 decades off, too high in 12, which passes (rev-vdW-DF2 was 1.0 decades off, too high in 10, and passes). The 43 full layers' densities were 27% off, which misses. On metals the outcome was right for 42 of 43 molecules that react on heating, and 18 of 27 that leave whole, which misses. Another 5 of its slowest cases hadn't ended. No rate was checked for a precursor of Mo, Ru or Hf, on a native oxide, or for any precursor on a layer. The Si₃N₄ slab isn't in its lowest form. The values here count from the slab as it was prepared, unless they say otherwise.", "definitions": "Energies are electronic ones, in eV, with no zero-point term. A binding energy, a top and a reaction energy count from the surface and the molecule apart, and are negative where they lie lower. A reaction's top is its highest saddle, or what stands in for one, and its products may lie higher still. Its barrier is that top above the whole molecule's bound state, as it's given. No barrier was searched between that state and the gas or a path's start, so the desorption barrier is taken as the binding's size. A reaction's values are those of the site where its path was followed, and its product may lie lower at another. A table of the fastest reaction's rates takes each method's own fastest at each temperature. But on a layer each reaction's way in from the gas was followed too, and gives the top where it's the harder step. A layer's loss counts from the intact layer, with any co-reactant apart. It's that of one of the better-held molecules, so a weaker one may go sooner, and the last ones later. A method that has no value for it is given r²SCAN+rVV10's in the fates. Those and the uptakes are a freshly dosed layer's, before any co-reactant. A star marks what is bound to the surface, and ·H a molecule or ligand that has taken up a hydrogen.", "rates": {"about": "Rates are by transition-state theory, from each named method's energies on r²SCAN+rVV10's structures, with a value for each temperature. The spread is the range of the methods' logarithms. rev-vdW-DF2 and optB88-vdW are close kin, so their agreement shows little. Gases are ideal, with their translation, rigid rotation, symmetry number and spin. Calculated vibrations are r²SCAN+rVV10's harmonic ones, of the whole molecule and of the surface's light atoms that it engages. A small imaginary one counts as real, and any under 50 cm⁻¹ is raised to that. Estimated vibrations come from a rule of ours, which turns a gas's rigid motions into soft vibrations and is fitted to calculated ones, so their prefactors are only typical ones. On 919 calculated states, most of them outside that fit, it misses the free energy's thermal part by 12% on average (about 13-fold in a rate at 280 °C), and by far more with bulky ligands, so it's shifted to match a like calculated state where there is one. Every site is taken to cover 0.2 nm², to match the calculated one, to ignore its neighbours and to trap each molecule that strikes it while it's empty. Desorption follows from that by detailed balance. “At once” marks a constant over kT/h, about 10¹³ s⁻¹, where this theory fails and no spread is given. A reaction's rate is how fast an unreacted site is converted for good, if that were its only reaction. A product can fall back until its by-product leaves, or until a further step uses it up, which is assumed to take a second. Only the time that a site spends unreacted is counted, so a rate can exceed that step's. A reaction with no barrier, whose product lies below the bound molecule, is taken straight from the gas, with no wait as that molecule, so its rate is an upper limit. A layer's group that leaves as a molecule counts as lost only once it's in the gas. An H atom that splits off an arriving molecule on a metal is assumed not to return. The rate includes the wait for a molecule, so it can't exceed the collisions, and methods that all reach that limit may still differ on the barrier. Tunnelling, other conformers and a weakly bound molecule's free gliding are left out, so the spread isn't the whole error. These are single steps on an ideal face, and not rates of growth.", "celsius": [250, 400, 550], "pressures_Pa": {"precursor": 10, "inhibitor": 100, "co-reactant": 100}}, "surfaces": {"Mo(110)": {"is": "bare Mo(110)", "work_function_eV": {"r²SCAN+rVV10": 4.74}}, "Si₃N₄": {"is": "amorphous Si₃N₄ with 4.3 NH₂ and 4.3 NH per nm²", "note": "This is one patch of 1.2 nm² of one glass, whose sites differ from each other and from other patches'. Its top has tetrahedra that share an edge, which may be unusually reactive.", "slab's_band_edges_from_the_vacuum_eV": {"r²SCAN+rVV10": {"highest_filled": -4.53, "lowest_empty": -0.76}, "HSE06-D3(BJ)": {"highest_filled": -5.15, "lowest_empty": -0.75}}}}, "precursor_on_the_clean_surfaces": {"Mo(110)": {"doubts": ["Some of these results are doubtful; see the notes after them."], "whole_molecule": {"held_by": "4 bonds between its Mo and the face's Mo, 4 bonds between its O and the face's Mo and 5 bonds between its Cl and the face's Mo", "shortest_distances_Å": {"its Mo to the face's Mo": 2.39, "its O to the face's Mo": 1.91, "its Cl to the face's Mo": 2.51}, "its_most_stretched_bond": "Mo–Cl, by 27%", "bader_charge_of_the_bound_molecule_e": -2.42, "binding_energy_eV": {"r²SCAN+rVV10": -5.06, "rev-vdW-DF2": -4.54, "optB88-vdW": -4.52, "spread": "0.54 eV (11%)"}, "vibrations": "calculated", "desorption": {"log10_prefactor_per_second_at_400_C": 17.6, "log10_rate_constant_per_second": {"r²SCAN+rVV10": [-30.1, -19.5, -12.7], "rev-vdW-DF2": [-25.1, -15.5, -9.5], "optB88-vdW": [-24.9, -15.4, -9.4], "spread": [5.2, 4.1, 3.3]}}}, "fastest_reaction_by_r²SCAN+rVV10_at_400_C": {"equation": "MoO₂Cl₂ → MoO₂Cl* + Cl*", "doubts": ["Some of these results are doubtful; see the notes after them."], "sort": "scission of its Mo–Cl bond", "bader_charge_of_the_gas's_atoms_at_its_end_e": -2.71, "reaction_energy_eV": {"r²SCAN+rVV10": -5.98, "rev-vdW-DF2": -5.35, "optB88-vdW": -5.3, "spread": "0.68 eV (11%)"}, "vibrations": "calculated", "notes_on_the_results": {"doubts": ["No barrier was found on the path to its product, so its rate is an upper limit.", "Its reaction energy is that of a lower form of the product, to which no way was calculated."]}}, "other_reactions": [{"equation": "MoO₂Cl₂ → MoOCl* + O* + Cl*, in which further bonds part too", "doubts": ["Some of these results are doubtful; see the notes after them."], "r²SCAN+rVV10": {"reaction_energy_eV": -6.15}, "notes_on_the_results": {"doubts": ["Another proposed path, which might be lower, came to nothing in DFT.", "One of its bonds parts where no saddle was located, so its saddle is that of another stage.", "Bonds other than its own changed too, and the energies include that."]}}], "notes_on_the_results": {"doubts": ["The bound molecule has a bond far longer than in the gas (Mo–Cl, by 27%), so it's only loosely called whole.", "The single point of the bound molecule has a force of 0.18 eV/Å, where the run that made its structure had 0.02. That run had no spin, and the single point has moments."]}}, "Si₃N₄": "It isn't given here."}, "inhibitor_on_the_clean_surfaces": {"Mo(110)": {"cell": "1.54 nm², 88 atoms before the gas, 3×3 k-points and 540 eV", "doubts": ["Some of these results are doubtful; see the notes after them."], "whole_molecule": {"held_by": "3 bonds between its O and the face's Mo", "shortest_distances_Å": {"its O to the face's Mo": 2.22}, "its_most_stretched_bond": "P–O, by 5%", "bader_charge_of_the_bound_molecule_e": -0.27, "binding_energy_eV": {"r²SCAN+rVV10": -2.49, "rev-vdW-DF2": -2.13, "optB88-vdW": -2.28, "spread": "0.36 eV (14%)"}, "vibrations": "calculated", "desorption": {"log10_prefactor_per_second_at_400_C": 20.3, "log10_rate_constant_per_second": {"r²SCAN+rVV10": [-3.8, 1.6, 5.0], "rev-vdW-DF2": [-0.3, 4.3, 7.2], "optB88-vdW": [-1.8, 3.2, 6.3], "spread": [3.5, 2.7, 2.2]}}}, "fastest_reaction_by_r²SCAN+rVV10_at_400_C": {"equation": "OctPO₃H₂ → C₈H₁₈O₃P* + H*, by O–H scission", "doubts": ["Some of these results are doubtful; see the notes after them."], "sort": "scission of its O–H bond", "lengths_at_its_top_Å": {"O–H, parting": 1.22}, "bader_charge_of_the_gas's_atoms_at_its_end_e": -1.33, "reaction_energy_eV": {"r²SCAN+rVV10": -4.24, "rev-vdW-DF2": -3.74, "optB88-vdW": -3.92, "spread": "0.50 eV (12%)"}, "vibrations": "calculated", "log10_prefactor_per_second_at_400_C": 13.0, "notes_on_the_results": {"doubts": ["On its path the molecule comes near its periodic image, so the values include that contact.", "Its reaction energy is that of a lower form of the product, to which no way was calculated."]}}, "other_reactions": [{"equation": "OctPO₃H₂ → C₈H₁₈O₃P* + H*, by C–H scission", "r²SCAN+rVV10": {"reaction_energy_eV": -3.12}}], "notes_on_the_results": {"doubts": ["The bound molecule comes within 2.9 Å of its periodic image, so its energy includes that contact."]}}, "Si₃N₄": {"cell": "2.33 nm², 210 atoms before the gas, 1×1 k-points and 540 eV", "whole_molecule": {"held_by": "2 hydrogen bonds between its H and the face's N and 1 hydrogen bond between its O and the face's H", "shortest_distances_Å": {"its H to the face's N": 1.41, "its O to the face's H": 1.77}, "its_most_stretched_bond": "O–H, by 15%", "bader_charge_of_the_bound_molecule_e": -0.19, "binding_energy_eV": {"r²SCAN+rVV10": -1.89, "rev-vdW-DF2": -1.73, "optB88-vdW": -2.02, "HSE06-D3(BJ)": -2.05, "ωB97M-V": -1.81, "spread": "0.32 eV (17%)"}, "vibrations": "calculated", "desorption": {"log10_prefactor_per_second_at_400_C": 21.9, "log10_rate_constant_per_second": {"r²SCAN+rVV10": [3.9, 7.9, 10.4], "rev-vdW-DF2": [5.4, 9.1, 11.4], "optB88-vdW": [2.6, 6.9, 9.6], "HSE06-D3(BJ)": [2.3, 6.7, 9.4], "ωB97M-V": [4.6, 8.5, 10.9], "spread": [3.1, 2.4, 2.0]}}}, "fastest_reaction_by_r²SCAN+rVV10_at_400_C": {"equation": "NH₂* + OctPO₃H₂ → C₈H₁₈O₃P* + NH₃", "sort": "condensation of its O–H with the face's N–H group", "lengths_at_its_top_Å": {"O–H, parting": 1.95, "H–N, forming": 1.02, "Si–O, forming": 2.4}, "reaction_energy_with_the_by_product_in_the_gas_eV": {"r²SCAN+rVV10": -1.31, "rev-vdW-DF2": -1.15, "optB88-vdW": -1.46, "HSE06-D3(BJ)": -1.36, "ωB97M-V": -1.42, "spread": "0.31 eV (24%)"}, "desorption_barrier_of_the_by_product_eV": {"r²SCAN+rVV10": 0.89, "rev-vdW-DF2": 0.77, "optB88-vdW": 0.81, "HSE06-D3(BJ)": 0.88, "ωB97M-V": 0.75, "spread": "0.14 eV (16%)"}, "vibrations": "calculated", "log10_prefactor_per_second_at_400_C": 11.7, "notes_on_the_results": {"doubts": ["Bonds other than its own changed too, and the energies include that."]}}, "other_reactions": [{"equation": "OctPO₃H₂ → C₈H₁₈O₃P* + H*, by O–H scission, opening one of the face's Si–N bonds", "doubts": ["Some of these results are doubtful; see the notes after them."], "r²SCAN+rVV10": {"reaction_energy_eV": -2.08}, "notes_on_the_results": {"doubts": ["At 400 °C its product mostly falls back.", "One of its bonds parts where no saddle was located, so its saddle is that of another stage."]}}]}}, "inhibitor_layers": {"Mo(110)": {"form": "a layer of PC₈H₁₈O₃ from OctPO₃H₂, held by O–Mo bonds (OctPO₃H₂ → PC₈H₁₈O₃* + ½ H₂)", "molecules_in_the_cell": 9, "molecules_per_nm2": 5.9, "height_Å": 13.7, "bonds_to_the_face": {"O–Mo": {"for_each_molecule": 2.8, "mean_Å": 2.26}}, "share_of_the_face_hidden_from_above": 1.0, "widest_opening_from_above_Å": 0.0, "widest_opening_with_one_missing_Å": 0.3, "energy_of_adding_the_first_eV": {"r²SCAN+rVV10": -3.55, "rev-vdW-DF2": -3.2, "optB88-vdW": -3.41, "spread": "0.35 eV (10%)"}, "loss_by_heat": {"equation": "C₈H₁₈O₃P* → C₈H₁₈O₂P* + O*", "doubts": ["An acid's layer on a metal may also decompose by C–H scission, which wasn't searched, and so may go far sooner than this.", "Some of these results are doubtful; see the notes after them."], "reaction_energy_eV": {"r²SCAN+rVV10": 0.45, "rev-vdW-DF2": 0.35, "optB88-vdW": 0.42, "spread": "0.10 eV (22%)"}, "vibrations": "calculated and estimated", "log10_rate_of_crossing_its_top_per_molecule_per_second": {"r²SCAN+rVV10": [-1.5, 1.8, 4.0], "rev-vdW-DF2": [-0.7, 2.5, 4.5], "optB88-vdW": [-1.7, 1.7, 3.9], "spread": [1.0, 0.8, 0.6]}, "notes_on_the_results": {"doubts": ["By r²SCAN+rVV10 at 400 °C its product mostly falls back, so its rate of crossing is an upper limit on its decomposing by this path.", "In C₈H₁₈O₃P* → C₈H₁₈O₂P* + O* nothing was followed to the gas. Its products lie where the path ended, which may be far above their lowest places. So the molecule may decompose nearly as fast as it crosses that top."]}}, "loss_by_H₂": {"equation": "C₈H₁₈O₃P* + H₂ → OctPO₃H₂ + H*", "doubts": ["Some of these results are doubtful; see the notes after them."], "reaction_energy_with_the_by_product_in_the_gas_eV": {"r²SCAN+rVV10": 1.68, "rev-vdW-DF2": 1.16, "optB88-vdW": 1.8, "spread": "0.64 eV (38%)"}, "the_same_with_the_product_settled_to_a_lower_form_which_the_rates_do_not_use_eV": {"r²SCAN+rVV10": 1.52, "rev-vdW-DF2": 1.0, "optB88-vdW": 1.65, "spread": "0.65 eV (43%)"}, "vibrations": "calculated", "log10_rate_per_molecule_per_second": {"r²SCAN+rVV10": [-7.5, -5.0, -3.3], "rev-vdW-DF2": [-8.2, -5.5, -3.7], "optB88-vdW": [-9.1, -6.2, -4.3], "spread": [1.6, 1.2, 1.0]}, "notes_on_the_results": {"doubts": ["This is of H₂'s binding. No bound state of the whole molecule was found.", "The layer is crowded, in that its weakest molecule gains 1.6 eV less than a lone one in r²SCAN+rVV10. Any one molecule's loss can relieve that, so a fast loss may only thin the layer."]}}}, "Si₃N₄": {"form": "a layer of PC₈H₁₈O₃ from OctPO₃H₂, held by O–Si bonds, in place of some of the face's NH₂ (OctPO₃H₂ + NH₂* → PC₈H₁₈O₃* + NH₃)", "molecules_in_the_cell": 5, "molecules_per_nm2": 4.3, "height_Å": 10.4, "bonds_to_the_face": {"O–Si": {"for_each_molecule": 1.0, "mean_Å": 1.64}}, "hydrogen_bonds": {"the face's N–H to its O": {"for_each_molecule": 0.8, "mean_Å": 1.86}}, "share_of_the_face_hidden_from_above": 1.0, "widest_opening_from_above_Å": 0.0, "widest_opening_with_one_missing_Å": 0.2, "face's_protons_left_in_the_cell": {"N–H": 6}, "energy_of_adding_the_first_eV": {"r²SCAN+rVV10": -1.85, "rev-vdW-DF2": -1.72, "optB88-vdW": -2.02, "HSE06-D3(BJ)": -2.02, "ωB97M-V": -1.92, "spread": "0.30 eV (16%)"}, "loss_by_heat": {"equation": "C₈H₁₈O₃P* + H* → C₈H₁₈ + HO₃P*", "doubts": ["Some of these results are doubtful; see the notes after them."], "reaction_energy_with_the_by_product_in_the_gas_eV": {"r²SCAN+rVV10": 3.24, "rev-vdW-DF2": 3.04, "optB88-vdW": 3.38, "HSE06-D3(BJ)": 3.36, "ωB97M-V": 3.31, "spread": "0.34 eV (10%)"}, "vibrations": "calculated", "log10_rate_per_molecule_per_second": {"r²SCAN+rVV10": [-13.0, -7.1, -3.3], "rev-vdW-DF2": [-11.9, -6.2, -2.5], "optB88-vdW": [-11.9, -6.2, -2.5], "HSE06-D3(BJ)": [-14.5, -8.2, -4.2], "ωB97M-V": [-14.1, -7.9, -4.0], "spread": [2.6, 2.0, 1.7]}, "notes_on_the_results": {"doubts": ["The layer is crowded, in that its weakest molecule gains 0.5 eV less than a lone one in r²SCAN+rVV10. Any one molecule's loss can relieve that, so a fast loss may only thin the layer."]}}, "loss_by_H₂": {"equation": "C₈H₁₈O₃P* + H₂ → OctPO₃H₂ + H*", "doubts": ["Some of these results are doubtful; see the notes after them."], "reaction_energy_with_the_by_product_in_the_gas_eV": {"r²SCAN+rVV10": 3.25, "rev-vdW-DF2": 3.04, "optB88-vdW": 3.64, "HSE06-D3(BJ)": 3.2, "ωB97M-V": 3.38, "spread": "0.60 eV (18%)"}, "vibrations": "calculated", "log10_rate_per_molecule_per_second": {"r²SCAN+rVV10": [-21.7, -15.9, -12.3], "rev-vdW-DF2": [-20.2, -14.8, -11.3], "optB88-vdW": [-23.9, -15.9, -11.6], "HSE06-D3(BJ)": [-21.8, -16.0, -12.3], "ωB97M-V": [-22.8, -16.8, -13.0], "spread": [3.7, 2.0, 1.7]}, "notes_on_the_results": {"doubts": ["This is of H₂'s binding. No bound state of the whole molecule was found.", "The layer is crowded, in that its weakest molecule gains 0.5 eV less than a lone one in r²SCAN+rVV10. Any one molecule's loss can relieve that, so a fast loss may only thin the layer."]}}}}, "precursor_on_a_full_layer": {"Mo(110)": {"note": "These take the layer as given, though r²SCAN+rVV10 doesn't show it to stay at 400 or 550 °C.", "cell": "1.54 nm², with 358 atoms in the slab and its layer, 2×2 k-points and a cutoff of 540 eV", "whole_molecule": {"held_by": "no bond or hydrogen bond, going by distances", "shortest_distances_Å": {"its Mo to an inhibitor's H": 3.05}, "height_of_its_Mo_above_the_undisturbed_layer's_highest_heavy_atom_Å": 3.0, "bader_charge_of_the_bound_molecule_e": -0.29, "binding_energy_eV": {"r²SCAN+rVV10": -0.6, "rev-vdW-DF2": -0.52, "optB88-vdW": -0.65, "spread": "0.13 eV (22%)"}, "vibrations": "estimated", "desorption": {"log10_prefactor_per_second_at_400_C": 16.4, "log10_rate_constant_per_second": {"r²SCAN+rVV10": [12.0, 13.0, "at once"], "rev-vdW-DF2": [12.8, "at once", "at once"], "optB88-vdW": [11.5, 12.6, "at once"], "spread": [1.3, null, null]}}}}, "Si₃N₄": {"not_searched": ["The products of an attack at the inhibitor's own O–H didn't keep their bonds as DFT relaxed them."], "whole_molecule": {"held_by": "no bond or hydrogen bond, going by distances", "shortest_distances_Å": {"its Mo to an inhibitor's H": 3.02}, "height_of_its_Mo_above_the_undisturbed_layer's_highest_heavy_atom_Å": 0.4, "bader_charge_of_the_bound_molecule_e": -0.01, "binding_energy_eV": {"r²SCAN+rVV10": -0.39, "rev-vdW-DF2": -0.28, "optB88-vdW": -0.48, "HSE06-D3(BJ)": -0.44, "spread": "0.20 eV (51%)"}, "vibrations": "estimated", "desorption": {"log10_rate_constant_per_second": {"r²SCAN+rVV10": ["at once", "at once", "at once"], "rev-vdW-DF2": ["at once", "at once", "at once"], "optB88-vdW": ["at once", "at once", "at once"], "HSE06-D3(BJ)": ["at once", "at once", "at once"]}}}}}, "precursor_on_a_layer_with_one_molecule_missing": {"Si₃N₄": {"whole_molecule": {"held_by": "no bond or hydrogen bond, going by distances", "shortest_distances_Å": {"its Mo to an inhibitor's H": 3.04}, "height_of_its_Mo_above_the_undisturbed_layer's_highest_heavy_atom_Å": -0.7, "bader_charge_of_the_bound_molecule_e": -0.01, "binding_energy_eV": {"r²SCAN+rVV10": -0.55, "rev-vdW-DF2": -0.44, "optB88-vdW": -0.66, "HSE06-D3(BJ)": -0.61, "ωB97M-V": -0.59, "spread": "0.22 eV (40%)"}, "vibrations": "estimated", "desorption": {"log10_rate_constant_per_second": {"r²SCAN+rVV10": [12.5, "at once", "at once"], "rev-vdW-DF2": ["at once", "at once", "at once"], "optB88-vdW": [11.5, 12.6, "at once"], "HSE06-D3(BJ)": [11.9, 12.9, "at once"], "ωB97M-V": [12.1, 13.1, "at once"]}}}, "other_reactions": [{"equation": "N–H* + MoO₂Cl₂ → N–MoO₂Cl* + HCl", "doubts": ["Some of these results are doubtful; see the notes after them."], "r²SCAN+rVV10": {"reaction_energy_with_the_by_product_in_the_gas_eV": 0.75}, "notes_on_the_results": {"doubts": ["Its saddle wasn't followed down to the reactants and the products.", "The search met a form of the layer that lies 0.25 eV below the one that it was given, and its energies count from that."]}}], "notes_on_the_results": {"doubts": ["The search met a form of the layer that lies 0.25 eV below the one that it was given, and its energies count from that."]}}}, "comparison": {"about": "These are calculated steps on ideal slabs, and no forecast of whether or where a film grows, even where the methods agree. A rule that we built on such steps called 22 of 50 published cases of selective deposition rightly (44%), where always saying “no selectivity” gets 25. What follows comes from the same states as the rates above. The precursor's uptake is how often an empty site gains it for at least a second. Where the bound molecule stays that long, every collision is assumed to count, less any that a calculated saddle before that state turns back. Otherwise it's the collisions times the chance of its likeliest reaction that leaves its central atom there. It has a range where a product can fall back or carry that atom off, or where the whole molecule, if it ignored its neighbours, would fill most sites but leaves within a second, as the further step that uses that state up takes a second or no time. Where r²SCAN+rVV10 has a by-product leave within that second, its calculated exit is the further step, and gives no range. By our own criterion the inhibitor stays where a lone molecule takes the layer's form within 100 s at 100 Pa, and then can't return to the gas within a second. A form that loses an H to a metal, or an acidic one to a bare metallic nitride's N or a metal's adsorbed O (whose hop to the metal is assumed), stays instead unless it's over 0.2 eV uphill in free energy, with that H adsorbed or gone as H₂ at 0.1 Pa, and always where we lack the H's energy. The layer is then taken to be complete, unless heat removes one of its molecules, or takes one over the top of a scission on a metal (other than a β hydrogen's), within a second, which may only thin it, and the precursor then has no rate. Nor has it where a form that wouldn't last crosses such a top, or loses one of two fragments other than H, sooner than it returns to the gas. Otherwise, where no form stays the surface is taken to be clean, though a few molecules may still break there, and where only another form does, whose layer wasn't calculated, the precursor has no rate. A layer is full by our own cut-off on what a further molecule gains, and a missing molecule's site is as it was before the inhibitor came. Further bonds, cross-links and reactions of a molecule's leftover ligands are left out, and only a few sorts of loss were searched. A form that has given off a by-product is assumed not to return, though on a hydroxylated oxide it might, by taking a neighbouring OH's proton.", "the_inhibitor's_fate": {"Mo(110)": {"note": "These leave out a possible way of decomposing, which wasn't searched.", "r²SCAN+rVV10": ["stays", "thins or decomposes", "thins or decomposes"], "rev-vdW-DF2": ["stays", "thins or decomposes", "thins or decomposes"], "optB88-vdW": ["stays", "thins or decomposes", "thins or decomposes"]}, "Si₃N₄": {"r²SCAN+rVV10": ["stays", "stays", "stays"], "rev-vdW-DF2": ["stays", "stays", "stays"], "optB88-vdW": ["stays", "stays", "stays"], "HSE06-D3(BJ)": ["stays", "stays", "stays"], "ωB97M-V": ["stays", "stays", "stays"]}}, "at_400_C": {"the inhibitor": "By r²SCAN+rVV10, on Mo(110) the inhibitor thins or decomposes, and on Si₃N₄ it stays. On Mo(110) heat breaks up a better-held molecule of the layer in very roughly 10^-2 s (C₈H₁₈O₃P* → C₈H₁₈O₂P* + O*, +0.5 eV), though its fragments may rejoin. What that leaves can differ from the calculated gap."}}, "run_times": {"about": "Measured hours of all the calculations that this pair draws on, most of which other records share. A card is a GPU.", "programs": ["dft", "dft", "PET-MAD-S 1.6.0", "dft-python", "simple-dftd3 1.7"], "r²SCAN+rVV10": {"core_hours": 3841.48}, "rev-vdW-DF2": {"core_hours": 327.0}, "optB88-vdW": {"core_hours": 326.56}, "HSE06-D3(BJ)": {"core_hours": 151.28, "card_hours": 0.01}, "ωB97M-V": {"core_hours": 399.59, "card_hours": 0.01}, "searches, and other runs": {"core_hours": 1797.66, "card_hours": 0.33}}}